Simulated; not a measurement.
{"formula": "BaPd2InGa", "space_group": "P4/nmm", "property": "optical response and colour of a metal", "method": {"name": "r²SCAN", "program": "dft", "known_error": "In our tests on 21 metals, its reflectance near 633 nm missed the measured one by 4 percentage points in the median, but by 19 to 28 in copper, TiN and AuAl₂, and in an earlier test by 38 in VN."}, "notes": ["The spectrum is that of independent particles, without local fields or spin–orbit coupling. The free electrons' damping isn't calculated, but taken as 0.1 eV. The transitions between bands are smeared by 0.1 eV, and their lifetimes, which would smooth peaks and dips, are left out.", "A reflectance is a flat surface's at normal incidence, and the colour is that of its mirror reflection in daylight. They and ε are means over polarisations. The film is free-standing and has that mean ε, and the sunlight is AM1.5G. The sphere is far smaller than the wavelength, and a value for a range is a mean over photon energy.", "The lowest plasmon is taken as the first energy at which ε₁ rises through zero with an ε₂ under 2, or under 5 if that zero is sharp. The strongest peak of energy loss can lie far higher. Over 8 eV ε₁ often grazes zero, so the plasmon can be many eV wide, and another zero could have counted. Its energy hasn't been tested against measurement."], "values": {"unscreened_plasma_energy_of_free_electrons_eV": 4.79, "least_unscreened_plasma_energy_over_polarisations_eV": 3.76, "polarisation_of_plasmon_and_onset": "across c", "lowest_plasmon_eV": 10.8, "interband_onset_eV": null, "reflectance_percent": {"450 nm": 45, "550 nm": 66, "633 nm": 68, "650 nm": 70}, "permittivity_at_633_nm": {"ε1": -10, "ε2": 11}, "interband_ε2": {"0.5 eV": 70, "0.75 eV": 46, "1 eV": 30, "1.25 eV": 23, "1.5 eV": 25, "2 eV": 10, "3 eV": 5.9, "5 eV": 5.6}, "plasmonic_quality_−ε1/ε2_at_633_nm": 0.96, "colour_CIELAB": {"L*": 85, "a*": -6, "b*": 16, "C*": 17}, "sunlight_absorbed_by_an_opaque_piece_percent": 33, "daylight_through_a_10_nm_film_percent": 39, "width_of_hyperbolic_range_eV": 0.0, "absorption_of_a_small_sphere_in_water_um2_per_um3": {"400 to 700 nm": 33, "700 to 1350 nm": 4.6}, "mean_interband_ε2_from_800_to_2500_nm": 35}, "structure": {"origin_choice": 2, "cell": {"a": 4.595, "c": 10.77}, "sites": [["Ba", "2c", 0.25, 0.25, 0.2337], ["Pd", "2a", 0.75, 0.25, 0], ["Pd", "2c", 0.25, 0.25, 0.6484], ["In", "2b", 0.75, 0.25, 0.5], ["Ga", "2c", 0.25, 0.25, 0.8925]], "relaxed_in": "r²SCAN", "starting_structure": "a calculated one from the Open Quantum Materials Database"}, "ground_state": {"method": "r²SCAN", "program": "dft", "energy_above_hull_meV_per_atom": 31, "magnetic_order": "none"}, "notes_on_the_results": {"notes": ["The free electrons' plasma energy is 4.79 eV (5.2 across c and 3.8 along c). The plasmon is given for light polarised across c, where the crystal conducts best. That polarisation's ε₁ first rises through zero at 5.96 eV, but with an ε₂ of 3.4 that is too damped to count as a plasmon. With such a loss a zero counts only if its width is under a fifth of its energy, and this one's width is 5.44 eV. The lowest zero that is sharp, or has little loss, is the plasmon at 10.80 eV.", "For light polarised across c, the ε₂ of the transitions between bands is already over 1 at 0.3 eV, the lowest energy that is looked at, so no onset is given. A clear window, in which it stays under 1 just above the plasmon, is looked for only where the plasmon lies under 5 eV.", "At 633 nm, depending on the polarisation, it reflects 66% across c and 73% along c, a contrast of 7 points.", "Between 0.5 and 5 eV, a small sphere of it in water absorbs with its most prominent peak at 2.64 eV, where its cross-section for each volume is 54 μm² per μm³ and ε is −2.5 + 3.8i for the polarisation that absorbs most. By 5 eV that cross-section has risen further, to 72. The sphere's plasmon needs ε₁ near −3.5 and a small ε₂.", "From 3.09 eV to 4.27 eV, ε₁ is negative for one polarisation and positive for another, and that is the widest of several such stretches. But to count as hyperbolic it has to be larger in size than ε₂ in both, and no such range is 0.05 eV wide. Within that stretch it comes nearest at 3.56 eV, where ε is −1.7 + 5.6i across c and 1.6 + 6.1i along c."]}, "run_times": {"this_property": ["r²SCAN single point with independent-particle optics (10 atoms, 256 k-points, 128-point k-mesh for the optics, 171 bands, k·p interpolation between the k-points): 2.4 min on 4 vCPUs (AMD EPYC)."]}}